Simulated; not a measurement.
{"formula": "Cs3SnPSe7", "space_group": "P-1", "property": "electric field gradients and quadrupole couplings", "method": {"name": "r²SCAN+rVV10", "program": "dft", "known_error": "In our tests on 74 crystals, 83 quadrupole couplings of various elements lay typically 10% from the measured ones, and within 25% four times in five, though small ones can be far off."}, "notes": ["The gradients are for atoms at rest. Vzz is the tensor's principal value of largest size. A coupling is the size of eQVzz/h, for the isotope's tabulated quadrupole moment Q (Stone, IAEA, INDC(NDS)-0833, 2021). A site's number counts its element's sites in the structure's order.", "Spin–orbit coupling is left out, which can move the gradients at and beside Sn. In our tests it moved some heavy elements' by next to nothing, and Bi's in Bi₂Se₃ by over half.", "The remaining notes are on the crystal's structure and ground state.", "The gap in r²SCAN+rVV10 is typically 20 to 30% too narrow, by our tests."], "caution": "Some of these results are doubtful; see the notes after them.", "values": {"sites": {"Cs1": {"Vzz_1e21_V_per_m2": 3.71, "asymmetry": 0.68, "Vzz_axis": "at 59° to its shortest bond (to Se)", "isotope": "133Cs", "quadrupole_coupling_size_MHz": 0.307, "highest_NQR_line_MHz": 0.063}, "Cs2": {"Vzz_1e21_V_per_m2": -3.29, "asymmetry": 0.64, "Vzz_axis": "at 62° to its shortest bond (to Se)", "isotope": "133Cs", "quadrupole_coupling_size_MHz": 0.272, "highest_NQR_line_MHz": 0.056}, "Cs3": {"Vzz_1e21_V_per_m2": 2.47, "asymmetry": 0.83, "Vzz_axis": "towards a neighbouring Se", "isotope": "133Cs", "quadrupole_coupling_size_MHz": 0.204, "highest_NQR_line_MHz": 0.041}, "Sn": {"Vzz_1e21_V_per_m2": 11.9, "asymmetry": 1.0}, "P": {"Vzz_1e21_V_per_m2": 2.95, "asymmetry": 0.46}, "Se1": {"Vzz_1e21_V_per_m2": -53.9, "asymmetry": 0.73}, "Se2": {"Vzz_1e21_V_per_m2": -45.0, "asymmetry": 0.88}, "Se3": {"Vzz_1e21_V_per_m2": 45.5, "asymmetry": 0.18}, "Se4": {"Vzz_1e21_V_per_m2": 48.7, "asymmetry": 0.16}, "Se5": {"Vzz_1e21_V_per_m2": -31.5, "asymmetry": 0.62}, "Se6": {"Vzz_1e21_V_per_m2": 42.0, "asymmetry": 0.04}, "Se7": {"Vzz_1e21_V_per_m2": 46.6, "asymmetry": 0.24}}}, "structure": {"cell": {"a": 7.445, "b": 9.86, "c": 12.356, "alpha": 80.39, "beta": 88.39, "gamma": 69.61}, "sites": [["Cs", "2i", 0.0616, 0.466, 0.303], ["Cs", "2i", 0.3294, 0.8787, 0.0971], ["Cs", "2i", 0.374, 0.8133, 0.4786], ["Sn", "2i", 0.4042, 0.5761, 0.8646], ["P", "2i", 0.2214, 0.0631, 0.7214], ["Se", "2i", 0.0272, 0.9299, 0.703], ["Se", "2i", 0.0682, 0.7737, 0.8727], ["Se", "2i", 0.1308, 0.1982, 0.5589], ["Se", "2i", 0.1439, 0.1762, 0.8601], ["Se", "2i", 0.316, 0.4064, 0.029], ["Se", "2i", 0.4685, 0.4791, 0.692], ["Se", "2i", 0.4868, 0.0933, 0.2636]], "relaxed_in": "r²SCAN+rVV10", "starting_structure": "a calculated one from the Materials Project"}, "ground_state": {"method": "r²SCAN+rVV10", "program": "dft", "energy_above_hull_meV_per_atom": 0, "magnetic_order": "none"}, "notes_on_the_results": {"notes": ["Where the asymmetry is near 1, Vzz's sign and axis say little."]}, "run_times": {"this_property": ["r²SCAN+rVV10 single point with electric field gradients (24 atoms, 60 k-points): 33 s on 16 vCPUs (AMD EPYC)."]}}